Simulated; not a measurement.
{"material": "amorphous Hf₀.₉Si₀.₁O₂ on Si", "family": "amorphous insulators on silicon, germanium and other cubic channels", "design": {"channel": "Si", "host": "Hf", "guest": "Si", "share": 0.1, "nitrogen": 0}, "what": "one periodic stack of amorphous Hf₀.₉Si₀.₁O₂ and Si(001), with two interfaces", "formula": "Hf34O92Si92", "method": "A stack is periodic, with two abrupt interfaces on Si(001), and has no native oxide, interlayer, hydrogen or fixed charge. The insulator has just enough extra anions to take the electrons of the faces' cut bonds. The insulator was melted and quenched between the faces by the learned potential PET-MAD, with every mass set to 25 u, under restraints that keep the channel whole, its back bonds free of anions, the anions apart and the film unpolarised. Then r²SCAN relaxed it for up to about eight steps at one k-point, with the channel's inner planes held, and lined up the two sides by the potentials at their atoms. The insulator's edges are medians over 6 cells of the glass alone, which PET-MAD quenched and r²SCAN relaxed. They are from PBE0 with 1/ε∞ of exact exchange, in one snapshot of PET-MAD's zero-point and 300 K vibrations. The channel's edges are HSE06's at r²SCAN's lattice, with the valence edge raised as spin–orbit coupling raises r²SCAN's. The code is our DFT code, but for the channel's lattice and spin–orbit shift and the glass's ε∞, which are VASP's.", "check_against_measurements": {"summary": "This method failed its check, against internal photoemission from one group on 12 channels and photoemission from seven groups on silicon. Between channels, a change in the insulator's conduction edge over the channel's valence edge was 0.68 eV off (root mean square), where 0.5 was allowed and predicting no change gives 0.70. A change of insulator was 0.69 eV off for electrons, against 0.64, and 0.87 for holes, against 0.92. Without silica, both were about twice as far off as predicting no change. Against internal photoemission, the conduction edges of insulators other than silica lay 0.5 eV too low on silicon, on average, and 0.5 eV too high on germanium. Barriers for holes were 0.7 eV too high on average, and Al₂O₃'s and HfO₂'s on silicon 0.9 to 2.3 eV too high. Nine of the alloy channels weren't compared, SiGe among them. The channel's gap, which the barrier for electrons subtracts, is unchecked, as are the density, the permittivity and the bonds.", "properties": {}}, "caveats": ["The potential feels no long-range field, and it sets where the ions near the interface end up, and so the interface's dipole. Melting eight pairs again in r²SCAN moved their mean barriers by up to 0.7 eV, and the standard errors leave that out.", "A stack has a gap if r²SCAN gives it over 0.3 eV at its one k-point. The others are averaged in, and the mean is unsound if they are the majority.", "By our own rule, a cell is partly crystallised if its cations' strongest Bragg peak is over half a perfect crystal's. Glassy ones have 0.15 to 0.4 of it, and some lie between.", "The hybrid's gaps of these glasses can miss those of real films by about 2 eV either way. Silica's is 9.9 eV against a measured 8.9 (Afanas'ev and Stesmans, 2000)."], "against_photoemission": "In this design's mean, the insulator's conduction edge over the channel's valence edge is within 0.1 eV of one group's measured value, and the barrier for holes is 0.54 eV above one group's measured value.", "this_stack": {"electron_barrier_ev": 1.719, "hole_barrier_ev": 3.642, "r2scan_gap_at_one_k_point_ev": 0.918}, "mean_of_all_stacks": {"electron_barrier_ev": 1.473, "hole_barrier_ev": 3.889, "percent_with_a_gap": 100.0}, "partly_crystallised": false, "strongest_bragg_peak_of_the_cations": 0.21, "mean_atom_of_the_channel_faces": {"bonds_to_insulator_anions": 2.0, "bonds_to_insulator_cations": 0.0, "bonds_along_the_face": 0.0, "share_with_under_four_bonds": 0.062}, "largest_force_left_ev_angstrom": 0.511, "quench_ps": 13.8, "structure_from_learned_potential": {"lattice_angstrom": [[10.88, 0.0, 0.0], [0.0, 10.88, 0.0], [0.0, 0.0, 30.918]], "sites_fractional": [["Si", 0.9824, 0.9861, 0.4416], ["Si", 0.2644, 0.2698, 0.4379], ["Si", 0.0066, 0.4983, 0.4436], ["Si", 0.1827, 0.7179, 0.4595], ["Si", 0.5069, 0.0182, 0.4313], ["Si", 0.713, 0.2205, 0.4481], ["Si", 0.4519, 0.4746, 0.4196], ["Si", 0.7611, 0.7885, 0.4414], ["Si", 0.1157, 0.3711, 0.3957], ["Si", 0.3694, 0.1322, 0.3919], ["Si", 0.128, 0.8666, 0.4013], ["Si", 0.3538, 0.6453, 0.3973], ["Si", 0.6277, 0.3715, 0.3982], ["Si", 0.87, 0.1309, 0.4005], ["Si", 0.6238, 0.8781, 0.3922], ["Si", 0.8715, 0.6278, 0.4026], ["Si", 0.9947, 0.2466, 0.3525], ["Si", 0.2459, 0.9947, 0.3532], ["Si", 0.9982, 0.7486, 0.3546], ["Si", 0.2475, 0.4986, 0.3527], ["Si", 0.5018, 0.2525, 0.3506], ["Si", 0.7535, 0.0043, 0.3518], ["Si", 0.4968, 0.7467, 0.352], ["Si", 0.7518, 0.5027, 0.3549], ["Si", 0.125, 0.125, 0.3079], ["Si", 0.375, 0.375, 0.3079], ["Si", 0.125, 0.625, 0.3079], ["Si", 0.375, 0.875, 0.3079], ["Si", 0.625, 0.125, 0.3079], ["Si", 0.875, 0.375, 0.3079], ["Si", 0.625, 0.625, 0.3079], ["Si", 0.875, 0.875, 0.3079], ["Si", 0.0, 0.0, 0.2639], ["Si", 0.25, 0.25, 0.2639], ["Si", 0.0, 0.5, 0.2639], ["Si", 0.25, 0.75, 0.2639], ["Si", 0.5, 0.0, 0.2639], ["Si", 0.75, 0.25, 0.2639], ["Si", 0.5, 0.5, 0.2639], ["Si", 0.75, 0.75, 0.2639], ["Si", 0.125, 0.375, 0.2199], ["Si", 0.375, 0.125, 0.2199], ["Si", 0.125, 0.875, 0.2199], ["Si", 0.375, 0.625, 0.2199], ["Si", 0.625, 0.375, 0.2199], ["Si", 0.875, 0.125, 0.2199], ["Si", 0.625, 0.875, 0.2199], ["Si", 0.875, 0.625, 0.2199], ["Si", 0.0, 0.25, 0.1759], ["Si", 0.25, 0.0, 0.1759], ["Si", 0.0, 0.75, 0.1759], ["Si", 0.25, 0.5, 0.1759], ["Si", 0.5, 0.25, 0.1759], ["Si", 0.75, 0.0, 0.1759], ["Si", 0.5, 0.75, 0.1759], ["Si", 0.75, 0.5, 0.1759], ["Si", 0.125, 0.125, 0.132], ["Si", 0.375, 0.375, 0.132], ["Si", 0.125, 0.625, 0.132], ["Si", 0.375, 0.875, 0.132], ["Si", 0.625, 0.125, 0.132], ["Si", 0.875, 0.375, 0.132], ["Si", 0.625, 0.625, 0.132], ["Si", 0.875, 0.875, 0.132], ["Si", 0.0043, 0.0006, 0.0866], ["Si", 0.2471, 0.2511, 0.0874], ["Si", 0.999, 0.504, 0.0852], ["Si", 0.2517, 0.7476, 0.0865], ["Si", 0.5085, 0.9974, 0.0878], ["Si", 0.7499, 0.2498, 0.0864], ["Si", 0.503, 0.5005, 0.0855], ["Si", 0.752, 0.7489, 0.0844], ["Si", 0.1261, 0.3791, 0.0412], ["Si", 0.3826, 0.1262, 0.0475], ["Si", 0.1339, 0.8778, 0.0417], ["Si", 0.3785, 0.6272, 0.0403], ["Si", 0.629, 0.3743, 0.04], ["Si", 0.8849, 0.1334, 0.0426], ["Si", 0.6339, 0.8814, 0.0391], ["Si", 0.878, 0.6274, 0.0365], ["Si", 0.9858, 0.276, 0.9948], ["Si", 0.2864, 0.988, 0.0014], ["Si", 0.9959, 0.7757, 0.9944], ["Si", 0.2716, 0.4799, 0.9966], ["Si", 0.4764, 0.2652, 0.9995], ["Si", 0.7867, 0.9951, 0.9963], ["Si", 0.484, 0.7758, 0.9971], ["Si", 0.7709, 0.4758, 0.9924], ["Hf", 0.1347, 0.793, 0.8895], ["O", 0.6731, 0.5837, 0.6485], ["Hf", 0.655, 0.4833, 0.8861], ["O", 0.3824, 0.8815, 0.9848], ["Hf", 0.1992, 0.3616, 0.7252], ["O", 0.1025, 0.1435, 0.8454], ["O", 0.3345, 0.2622, 0.7515], ["O", 0.9078, 0.1719, 0.6308], ["O", 0.9671, 0.005, 0.7887], ["O", 0.0689, 0.7681, 0.4902], ["O", 0.8871, 0.2231, 0.8193], ["Hf", 0.2499, 0.2323, 0.8166], ["O", 0.2418, 0.2142, 0.5871], ["Hf", 0.1482, 0.1464, 0.5375], ["O", 0.3406, 0.116, 0.8775], ["O", 0.1345, 0.5757, 0.4542], ["O", 0.8293, 0.8268, 0.6499], ["O", 0.7531, 0.7933, 0.9199], ["Hf", 0.6669, 0.8481, 0.547], ["O", 0.2931, 0.7389, 0.7287], ["O", 0.5409, 0.3613, 0.7414], ["Hf", 0.4066, 0.3238, 0.6126], ["O", 0.2276, 0.959, 0.5388], ["O", 0.2624, 0.3173, 0.6604], ["Hf", 0.2659, 0.8742, 0.7788], ["O", 0.5628, 0.077, 0.8247], ["Hf", 0.0695, 0.5688, 0.7986], ["O", 0.3731, 0.3708, 0.9882], ["O", 0.9307, 0.799, 0.5769], ["O", 0.7629, 0.5135, 0.7384], ["O", 0.334, 0.9744, 0.6582], ["O", 0.4171, 0.6536, 0.662], ["O", 0.124, 0.8343, 0.6553], ["O", 0.9619, 0.4204, 0.7711], ["O", 0.2999, 0.7222, 0.9039], ["O", 0.7623, 0.0402, 0.6747], ["O", 0.9521, 0.6192, 0.6694], ["O", 0.217, 0.2147, 0.4837], ["O", 0.3695, 0.3783, 0.4477], ["Hf", 0.6178, 0.1543, 0.5505], ["O", 0.6914, 0.6976, 0.5808], ["O", 0.0238, 0.2749, 0.5603], ["O", 0.5904, 0.8449, 0.6776], ["O", 0.2413, 0.8896, 0.8432], ["Hf", 0.155, 0.1358, 0.9116], ["O", 0.6136, 0.5038, 0.8107], ["O", 0.0656, 0.9742, 0.9097], ["O", 0.6125, 0.6718, 0.8695], ["O", 0.8015, 0.0002, 0.8587], ["Si", 0.1933, 0.9572, 0.6741], ["O", 0.7853, 0.3593, 0.6801], ["O", 0.1342, 0.6097, 0.8581], ["Hf", 0.7216, 0.1583, 0.8458], ["O", 0.6044, 0.1152, 0.4561], ["O", 0.8795, 0.5096, 0.5781], ["O", 0.5014, 0.2105, 0.9516], ["O", 0.538, 0.8902, 0.8896], ["Hf", 0.7296, 0.2166, 0.6445], ["O", 0.9379, 0.4327, 0.4847], ["O", 0.5593, 0.331, 0.6512], ["O", 0.024, 0.0248, 0.492], ["O", 0.9219, 0.819, 0.7285], ["Si", 0.3882, 0.6364, 0.7124], ["Hf", 0.5065, 0.1841, 0.7707], ["Hf", 0.6296, 0.4601, 0.6974], ["Hf", 0.2924, 0.5506, 0.8897], ["O", 0.2538, 0.3229, 0.8813], ["O", 0.1133, 0.0756, 0.6604], ["O", 0.6299, 0.2883, 0.8808], ["Hf", 0.8928, 0.9825, 0.619], ["O", 0.1045, 0.7565, 0.7801], ["O", 0.6821, 0.2494, 0.7894], ["Hf", 0.7511, 0.8762, 0.707], ["O", 0.5439, 0.9857, 0.5346], ["O", 0.4469, 0.8387, 0.7975], ["O", 0.2212, 0.4226, 0.7942], ["O", 0.8787, 0.3748, 0.9817], ["O", 0.7161, 0.814, 0.7741], ["O", 0.0414, 0.2262, 0.9492], ["O", 0.1034, 0.2134, 0.7701], ["O", 0.519, 0.6202, 0.7397], ["Hf", 0.4403, 0.2768, 0.8954], ["Hf", 0.4236, 0.4539, 0.7842], ["O", 0.5406, 0.0863, 0.7182], ["O", 0.4368, 0.4917, 0.5927], ["Hf", 0.8457, 0.6573, 0.6158], ["Hf", 0.0799, 0.741, 0.7106], ["Hf", 0.0486, 0.8819, 0.5373], ["O", 0.8118, 0.4486, 0.8569], ["O", 0.3003, 0.7349, 0.492], ["Hf", 0.927, 0.4709, 0.7084], ["O", 0.4754, 0.2526, 0.5572], ["O", 0.0425, 0.3402, 0.6843], ["Hf", 0.3813, 0.8754, 0.5209], ["O", 0.7653, 0.9931, 0.5721], ["O", 0.7404, 0.2716, 0.5813], ["O", 0.3386, 0.0586, 0.7919], ["O", 0.5806, 0.1073, 0.6174], ["O", 0.4839, 0.7774, 0.5653], ["O", 0.0342, 0.0314, 0.578], ["O", 0.4341, 0.2994, 0.8234], ["Hf", 0.5663, 0.6945, 0.8037], ["O", 0.7094, 0.509, 0.9461], ["O", 0.174, 0.9366, 0.7257], ["O", 0.2286, 0.517, 0.9486], ["Hf", 0.5247, 0.639, 0.6112], ["Hf", 0.9023, 0.8263, 0.7987], ["Si", 0.0055, 0.1418, 0.8033], ["Hf", 0.5109, 0.0013, 0.6652], ["Hf", 0.4232, 0.9694, 0.8497], ["O", 0.5394, 0.7213, 0.9519], ["Hf", 0.7865, 0.4097, 0.7968], ["O", 0.3983, 0.6036, 0.8197], ["O", 0.2496, 0.0681, 0.9597], ["O", 0.8665, 0.8926, 0.4502], ["Si", 0.6112, 0.7748, 0.9098], ["O", 0.9636, 0.813, 0.8599], ["O", 0.6984, 0.7789, 0.4896], ["Hf", 0.877, 0.923, 0.9097], ["O", 0.7725, 0.0454, 0.9471], ["O", 0.0451, 0.747, 0.9459], ["O", 0.8965, 0.8898, 0.9841], ["O", 0.1005, 0.5555, 0.7285], ["Hf", 0.0954, 0.2337, 0.6327], ["O", 0.4627, 0.4624, 0.8962], ["O", 0.7414, 0.2522, 0.4996], ["O", 0.3354, 0.4978, 0.7224], ["Hf", 0.8748, 0.3636, 0.5418], ["O", 0.9038, 0.6384, 0.7994], ["O", 0.4205, 0.9419, 0.4639]]}, "structure_after_r2scan": {"lattice_angstrom": [[10.88, 0.0, 0.0], [0.0, 10.88, 0.0], [0.0, 0.0, 30.918]], "sites_fractional": [["Si", 0.981, 0.994, 0.439], ["Si", 0.2662, 0.2739, 0.4383], ["Si", 0.0084, 0.4984, 0.4465], ["Si", 0.1745, 0.7271, 0.464], ["Si", 0.5101, 0.0208, 0.4328], ["Si", 0.7123, 0.2237, 0.4478], ["Si", 0.4522, 0.4768, 0.4207], ["Si", 0.7676, 0.7857, 0.4429], ["Si", 0.1169, 0.3748, 0.3968], ["Si", 0.371, 0.1331, 0.3933], ["Si", 0.1264, 0.867, 0.4035], ["Si", 0.3557, 0.6454, 0.3963], ["Si", 0.628, 0.3742, 0.3993], ["Si", 0.8648, 0.1335, 0.3992], ["Si", 0.6279, 0.879, 0.3946], ["Si", 0.8741, 0.6265, 0.4038], ["Si", 0.9965, 0.2492, 0.3527], ["Si", 0.2468, 0.9946, 0.3541], ["Si", 0.9994, 0.749, 0.3553], ["Si", 0.248, 0.4989, 0.3525], ["Si", 0.5018, 0.253, 0.351], ["Si", 0.7527, 0.0027, 0.3514], ["Si", 0.5003, 0.7481, 0.3521], ["Si", 0.7529, 0.5032, 0.3549], ["Si", 0.125, 0.125, 0.3079], ["Si", 0.375, 0.375, 0.3079], ["Si", 0.125, 0.625, 0.3079], ["Si", 0.375, 0.875, 0.3079], ["Si", 0.625, 0.125, 0.3079], ["Si", 0.875, 0.375, 0.3079], ["Si", 0.625, 0.625, 0.3079], ["Si", 0.875, 0.875, 0.3079], ["Si", 0.0, 0.0, 0.2639], ["Si", 0.25, 0.25, 0.2639], ["Si", 0.0, 0.5, 0.2639], ["Si", 0.25, 0.75, 0.2639], ["Si", 0.5, 0.0, 0.2639], ["Si", 0.75, 0.25, 0.2639], ["Si", 0.5, 0.5, 0.2639], ["Si", 0.75, 0.75, 0.2639], ["Si", 0.125, 0.375, 0.2199], ["Si", 0.375, 0.125, 0.2199], ["Si", 0.125, 0.875, 0.2199], ["Si", 0.375, 0.625, 0.2199], ["Si", 0.625, 0.375, 0.2199], ["Si", 0.875, 0.125, 0.2199], ["Si", 0.625, 0.875, 0.2199], ["Si", 0.875, 0.625, 0.2199], ["Si", 0.0, 0.25, 0.1759], ["Si", 0.25, 0.0, 0.1759], ["Si", 0.0, 0.75, 0.1759], ["Si", 0.25, 0.5, 0.1759], ["Si", 0.5, 0.25, 0.1759], ["Si", 0.75, 0.0, 0.1759], ["Si", 0.5, 0.75, 0.1759], ["Si", 0.75, 0.5, 0.1759], ["Si", 0.125, 0.125, 0.132], ["Si", 0.375, 0.375, 0.132], ["Si", 0.125, 0.625, 0.132], ["Si", 0.375, 0.875, 0.132], ["Si", 0.625, 0.125, 0.132], ["Si", 0.875, 0.375, 0.132], ["Si", 0.625, 0.625, 0.132], ["Si", 0.875, 0.875, 0.132], ["Si", 0.0022, 0.0004, 0.0875], ["Si", 0.2466, 0.2513, 0.0879], ["Si", 0.9971, 0.5037, 0.086], ["Si", 0.2503, 0.7475, 0.0877], ["Si", 0.5064, 0.9977, 0.088], ["Si", 0.749, 0.2496, 0.087], ["Si", 0.5027, 0.4986, 0.0863], ["Si", 0.7504, 0.7492, 0.0851], ["Si", 0.123, 0.3781, 0.0425], ["Si", 0.3773, 0.1235, 0.0475], ["Si", 0.1267, 0.8733, 0.0434], ["Si", 0.3745, 0.6237, 0.0427], ["Si", 0.6252, 0.3702, 0.0403], ["Si", 0.8805, 0.1298, 0.0434], ["Si", 0.6301, 0.8792, 0.0397], ["Si", 0.8721, 0.6242, 0.0375], ["Si", 0.9821, 0.2733, 0.9981], ["Si", 0.2789, 0.9798, 0.0044], ["Si", 0.9863, 0.7728, 0.9971], ["Si", 0.2679, 0.4799, 0.9988], ["Si", 0.471, 0.2624, 0.0002], ["Si", 0.7798, 0.9929, 0.9974], ["Si", 0.4784, 0.7696, 0.0004], ["Si", 0.7668, 0.4715, 0.9941], ["Hf", 0.1158, 0.7797, 0.8916], ["O", 0.6399, 0.5632, 0.6555], ["Hf", 0.6474, 0.4812, 0.8873], ["O", 0.3775, 0.8756, 0.9888], ["Hf", 0.1831, 0.3604, 0.7261], ["O", 0.0805, 0.1535, 0.85], ["O", 0.3102, 0.2564, 0.7522], ["O", 0.9033, 0.1108, 0.6368], ["O", 0.9635, 0.9991, 0.794], ["O", 0.0711, 0.7803, 0.4981], ["O", 0.8619, 0.2122, 0.8202], ["Hf", 0.2287, 0.2383, 0.8192], ["O", 0.2408, 0.2248, 0.5857], ["Hf", 0.1535, 0.1346, 0.5348], ["O", 0.317, 0.1203, 0.8808], ["O", 0.1273, 0.5845, 0.4592], ["O", 0.8239, 0.8279, 0.6504], ["O", 0.7317, 0.7903, 0.9233], ["Hf", 0.6602, 0.8303, 0.5474], ["O", 0.2602, 0.7366, 0.7308], ["O", 0.5175, 0.353, 0.7407], ["Hf", 0.3994, 0.3193, 0.6099], ["O", 0.2675, 0.9974, 0.539], ["O", 0.2528, 0.3214, 0.6602], ["Hf", 0.2398, 0.8783, 0.7818], ["O", 0.5333, 0.0687, 0.827], ["Hf", 0.0417, 0.5647, 0.8013], ["O", 0.3706, 0.3718, 0.9927], ["O", 0.9499, 0.7701, 0.5813], ["O", 0.739, 0.4853, 0.7361], ["O", 0.3297, 0.9446, 0.6561], ["O", 0.3856, 0.6557, 0.6645], ["O", 0.0934, 0.847, 0.6584], ["O", 0.9363, 0.4151, 0.7727], ["O", 0.284, 0.7207, 0.9035], ["O", 0.7046, 0.0301, 0.6897], ["O", 0.9314, 0.6149, 0.6732], ["O", 0.2156, 0.2232, 0.4843], ["O", 0.3709, 0.3813, 0.4495], ["Hf", 0.6214, 0.1457, 0.5459], ["O", 0.6866, 0.6924, 0.5889], ["O", 0.017, 0.2594, 0.5676], ["O", 0.5752, 0.822, 0.6717], ["O", 0.2131, 0.8932, 0.8466], ["Hf", 0.1365, 0.1172, 0.9147], ["O", 0.5941, 0.5, 0.8103], ["O", 0.0415, 0.9644, 0.9116], ["O", 0.5969, 0.6682, 0.8713], ["O", 0.7782, 0.9787, 0.8548], ["Si", 0.1933, 0.9561, 0.675], ["O", 0.7781, 0.3285, 0.6775], ["O", 0.1157, 0.6024, 0.8598], ["Hf", 0.697, 0.1424, 0.8442], ["O", 0.6035, 0.1197, 0.4606], ["O", 0.8695, 0.4924, 0.5822], ["O", 0.4874, 0.2114, 0.9511], ["O", 0.5161, 0.8857, 0.8922], ["Hf", 0.7342, 0.1749, 0.6433], ["O", 0.9463, 0.4297, 0.4886], ["O", 0.543, 0.2849, 0.6503], ["O", 0.0236, 0.043, 0.4883], ["O", 0.9022, 0.8237, 0.7319], ["Si", 0.3612, 0.6378, 0.7147], ["Hf", 0.4771, 0.1709, 0.77], ["Hf", 0.6174, 0.4158, 0.6917], ["Hf", 0.2843, 0.5444, 0.8891], ["O", 0.2499, 0.3422, 0.8787], ["O", 0.1296, 0.0771, 0.6549], ["O", 0.6204, 0.2828, 0.8786], ["Hf", 0.9515, 0.9386, 0.6224], ["O", 0.083, 0.757, 0.7824], ["O", 0.6583, 0.2297, 0.7876], ["Hf", 0.7293, 0.8582, 0.7068], ["O", 0.5548, 0.9749, 0.5326], ["O", 0.4161, 0.8334, 0.8026], ["O", 0.2002, 0.4213, 0.7942], ["O", 0.8761, 0.372, 0.984], ["O", 0.6888, 0.8073, 0.7754], ["O", 0.0381, 0.2195, 0.953], ["O", 0.0815, 0.2134, 0.7733], ["O", 0.483, 0.6299, 0.7462], ["Hf", 0.4308, 0.2776, 0.8943], ["Hf", 0.4081, 0.4521, 0.7845], ["O", 0.4814, 0.0611, 0.7198], ["O", 0.4361, 0.4906, 0.5983], ["Hf", 0.8496, 0.651, 0.6144], ["Hf", 0.0561, 0.7369, 0.7149], ["Hf", 0.9615, 0.8886, 0.5264], ["O", 0.7977, 0.4503, 0.854], ["O", 0.2988, 0.7378, 0.4927], ["Hf", 0.908, 0.4586, 0.7094], ["O", 0.4851, 0.2466, 0.5578], ["O", 0.0306, 0.3355, 0.6842], ["Hf", 0.3829, 0.8766, 0.5213], ["O", 0.798, 0.9457, 0.5593], ["O", 0.7518, 0.2413, 0.5814], ["O", 0.3126, 0.0588, 0.7966], ["O", 0.598, 0.0694, 0.6123], ["O", 0.4781, 0.7757, 0.5688], ["O", 0.0449, 0.9969, 0.5699], ["O", 0.418, 0.2946, 0.8223], ["Hf", 0.543, 0.695, 0.8056], ["O", 0.7065, 0.5021, 0.9468], ["O", 0.1677, 0.9475, 0.7263], ["O", 0.229, 0.5167, 0.9503], ["Hf", 0.5115, 0.646, 0.6184], ["Hf", 0.8765, 0.8302, 0.8029], ["Si", 0.9887, 0.1402, 0.8067], ["Hf", 0.5069, 0.9876, 0.6635], ["Hf", 0.3944, 0.9659, 0.8544], ["O", 0.5232, 0.7125, 0.9539], ["Hf", 0.7576, 0.3958, 0.7959], ["O", 0.3793, 0.5908, 0.8257], ["O", 0.2366, 0.0475, 0.9606], ["O", 0.8716, 0.8942, 0.4593], ["Si", 0.5906, 0.7698, 0.9117], ["O", 0.9413, 0.7997, 0.8624], ["O", 0.7111, 0.7568, 0.4918], ["Hf", 0.8551, 0.9155, 0.91], ["O", 0.7637, 0.0428, 0.9476], ["O", 0.0364, 0.7381, 0.9491], ["O", 0.8862, 0.8849, 0.985], ["O", 0.0744, 0.5532, 0.7319], ["Hf", 0.101, 0.2399, 0.6312], ["O", 0.4581, 0.4592, 0.8997], ["O", 0.7461, 0.255, 0.4994], ["O", 0.3131, 0.4974, 0.7245], ["Hf", 0.8762, 0.3513, 0.5431], ["O", 0.8818, 0.6425, 0.7982], ["O", 0.4252, 0.9394, 0.4641]]}, "definitions": "The barrier for holes is the channel's valence edge less the insulator's, and that for electrons is the insulator's conduction edge less the channel's. By our own rule, the glass's valence edge passes over one filled level for every 20 anions, which in oxides usually puts it 0.2 to 0.7 eV under the highest, and with nitrogen can put it further. Its conduction edge passes over up to as many empty levels that are spread over fewer than ten atoms.", "run_times": ["r²SCAN and HSE06 on the channel's crystal in our DFT code (8 atoms): 26 s on 16 vCPUs (Intel Xeon).", "melt, quench and vibrations of the glass with PET-MAD, 6 runs (99 atoms): 1,576 to 2,757 s each on 4 vCPUs (AMD EPYC).", "r²SCAN relaxation of the glass in our DFT code, 6 runs (99 atoms): 158 to 299 s each on 16 vCPUs (AMD EPYC, Intel Xeon).", "levels of the glass in our DFT code, once with HSE06 and twice with dielectric-dependent PBE0, 6 runs (99 atoms): 419 to 753 s each on 16 vCPUs (AMD EPYC, Intel Xeon).", "melt and quench of the insulator on the channel with PET-MAD, 10 runs (218 atoms): 436 to 1,356 s each on 16 vCPUs (AMD EPYC, Intel Xeon).", "r²SCAN relaxation of the stack in our DFT code, 10 runs (218 atoms): 200 to 692 s each on 16 vCPUs (AMD EPYC, Intel Xeon)."]}